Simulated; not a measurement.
{"series": "Ions by the loss of NtBu from Nb(NtBu)Clₙ, in the gas", "what_changes": "the number of Cl ligands, n", "about": "These values are gathered from the members' own records, and the series may have further members that aren't given here. A pair of members is compared in the methods that have both. The methods disagree on it if two put it in opposite orders, each by more than any stated margin, and it's otherwise too close to tell if one is within that margin. Signs are counted likewise. A percentage is null where the mean size is within the margin. Agreement between methods doesn't show that they're right.", "quantities": [{"quantity": "the threshold at 0 K of dissociative attachment, with the electron on what is lost, in eV", "methods_and_checks": ["A threshold is the least energy that an electron has to bring for the parts at rest, with no barrier or resonance calculated, and a negative one means that the step gives out energy. Single points in PySCF, in a triple-zeta basis with diffuse functions (quadruple zeta for CCSD(T)), on ωB97X-D3(BJ) structures, with a shared spin–orbit shift and, unless the value is vertical, zero-point energy. A member may never have been made. Each ion has the lowest form that any start reached. Other isomers weren't searched for, and may lie lower. Thresholds of attachment aren't checked against measurements."], "members": [{"member": "e⁻ + Nb(NtBu) → Nb + NtBu⁻", "note": "ωB97M-V is 0.45 eV from CCSD(T) for this value, so the main value is unsure.", "ωB97M-V": 4.76, "PBE0-D3(BJ)": 4.89, "r²SCAN-D4": 4.8, "B2GP-PLYP-D3(BJ)": 5.35, "CCSD(T)": 5.21}, {"member": "e⁻ + Nb(NtBu)Cl → NbCl + NtBu⁻", "note": "ωB97M-V is 0.41 eV from CCSD(T) for this value, so the main value is unsure.", "ωB97M-V": 5.03, "PBE0-D3(BJ)": 5.07, "r²SCAN-D4": 5.02, "B2GP-PLYP-D3(BJ)": 5.58, "CCSD(T)": 5.44}, {"member": "e⁻ + Nb(NtBu)Cl2 → NbCl2 + NtBu⁻", "ωB97M-V": 4.98, "PBE0-D3(BJ)": 5.01, "r²SCAN-D4": 5.0, "B2GP-PLYP-D3(BJ)": 5.5}, {"member": "e⁻ + Nb(NtBu)Cl3 → NbCl3 + NtBu⁻", "note": "The double hybrid lies 0.60 eV outside the other functionals' range for this value. Either side may be wrong, as where one determinant describes a species badly.", "ωB97M-V": 5.18, "PBE0-D3(BJ)": 5.29, "r²SCAN-D4": 5.29, "B2GP-PLYP-D3(BJ)": 5.89}], "agreement": {"margin": 0.05, "all methods": {"on_each_member's_sign": {"agree": 4, "disagree": 0}, "on_each_pair's_order": {"agree": 5, "disagree": 0, "too_close_to_tell": 1}}, "PBE0-D3(BJ) against ωB97M-V": {"on_each_member's_sign": {"agree": 4, "disagree": 0}, "on_each_pair's_order": {"agree": 5, "disagree": 0, "too_close_to_tell": 1}, "mean_difference": 0.0775, "mean_absolute_difference_as_percent_of_the_mean_size": 1.6, "mean_absolute_difference_in_changes_between_members_as_percent_of_their_mean_size": 28.2}, "r²SCAN-D4 against ωB97M-V": {"on_each_member's_sign": {"agree": 4, "disagree": 0}, "on_each_pair's_order": {"agree": 5, "disagree": 0, "too_close_to_tell": 1}, "mean_difference": 0.04, "mean_absolute_difference_as_percent_of_the_mean_size": 0.9, "mean_absolute_difference_in_changes_between_members_as_percent_of_their_mean_size": 29.0}, "B2GP-PLYP-D3(BJ) against ωB97M-V": {"on_each_member's_sign": {"agree": 4, "disagree": 0}, "on_each_pair's_order": {"agree": 5, "disagree": 0, "too_close_to_tell": 1}, "mean_difference": 0.592, "mean_absolute_difference_as_percent_of_the_mean_size": 11.9, "mean_absolute_difference_in_changes_between_members_as_percent_of_their_mean_size": 46.6}, "CCSD(T) against ωB97M-V": {"on_each_member's_sign": {"agree": 2, "disagree": 0}, "on_each_pair's_order": {"agree": 1, "disagree": 0}, "mean_difference": 0.43, "mean_absolute_difference_as_percent_of_the_mean_size": 8.8, "mean_absolute_difference_in_changes_between_members_as_percent_of_their_mean_size": 14.8}}}, {"quantity": "the threshold at 0 K of dissociative ionisation, in eV", "methods_and_checks": ["A threshold is the least energy that an electron has to bring for the parts at rest, with no barrier or resonance calculated, and a negative one means that the step gives out energy. Single points in PySCF, in a triple-zeta basis with diffuse functions (quadruple zeta for CCSD(T)), on ωB97X-D3(BJ) structures, with a shared spin–orbit shift and, unless the value is vertical, zero-point energy. A member may never have been made. Each ion has the lowest form that any start reached. Other isomers weren't searched for, and may lie lower. The check that follows covers only the members that are marked as within it. On 16 measured thresholds of dissociative ionisation (of halomethanes, three hydrides and three carbonyls), ωB97M-V is off by a mean of 0.25 eV (2.1%), which passes the limit of 3% that was set beforehand, as do its trends."], "members": [{"member": "e⁻ + Nb(NtBu) → Nb⁺ + NtBu + 2 e⁻", "note": "ωB97M-V is 0.67 eV from CCSD(T) for this value, so the main value is unsure. CCSD(T) is unsure, since its triples move it by 0.75 eV for this value. Its own record has more doubts.", "ωB97M-V": 11.63, "PBE0-D3(BJ)": 11.97, "r²SCAN-D4": 12.16, "B2GP-PLYP-D3(BJ)": 12.25, "CCSD(T)": 12.3}, {"member": "e⁻ + Nb(NtBu)Cl → NbCl⁺ + NtBu + 2 e⁻", "note": "ωB97M-V is 0.43 eV from CCSD(T) for this value, so the main value is unsure.", "ωB97M-V": 12.47, "PBE0-D3(BJ)": 12.53, "r²SCAN-D4": 12.6, "B2GP-PLYP-D3(BJ)": 12.93, "CCSD(T)": 12.9}, {"member": "e⁻ + Nb(NtBu)Cl2 → NbCl2⁺ + NtBu + 2 e⁻", "ωB97M-V": 13.28, "PBE0-D3(BJ)": 13.26, "r²SCAN-D4": 13.29, "B2GP-PLYP-D3(BJ)": 13.77}, {"member": "e⁻ + Nb(NtBu)Cl3 → NbCl3⁺ + NtBu + 2 e⁻", "ωB97M-V": 13.56, "PBE0-D3(BJ)": 13.5, "r²SCAN-D4": 13.44, "B2GP-PLYP-D3(BJ)": 14.04}], "agreement": {"margin": 0.05, "all methods": {"on_each_member's_sign": {"agree": 4, "disagree": 0}, "on_each_pair's_order": {"agree": 6, "disagree": 0}}, "PBE0-D3(BJ) against ωB97M-V": {"on_each_member's_sign": {"agree": 4, "disagree": 0}, "on_each_pair's_order": {"agree": 6, "disagree": 0}, "mean_difference": 0.08, "mean_absolute_difference_as_percent_of_the_mean_size": 0.9, "mean_absolute_difference_in_changes_between_members_as_percent_of_their_mean_size": 19.4}, "r²SCAN-D4 against ωB97M-V": {"on_each_member's_sign": {"agree": 4, "disagree": 0}, "on_each_pair's_order": {"agree": 6, "disagree": 0}, "mean_difference": 0.137, "mean_absolute_difference_as_percent_of_the_mean_size": 1.6, "mean_absolute_difference_in_changes_between_members_as_percent_of_their_mean_size": 31.4}, "B2GP-PLYP-D3(BJ) against ωB97M-V": {"on_each_member's_sign": {"agree": 4, "disagree": 0}, "on_each_pair's_order": {"agree": 6, "disagree": 0}, "mean_difference": 0.512, "mean_absolute_difference_as_percent_of_the_mean_size": 4.0, "mean_absolute_difference_in_changes_between_members_as_percent_of_their_mean_size": 7.4}, "CCSD(T) against ωB97M-V": {"on_each_member's_sign": {"agree": 2, "disagree": 0}, "on_each_pair's_order": {"agree": 1, "disagree": 0}, "mean_difference": 0.55, "mean_absolute_difference_as_percent_of_the_mean_size": 4.6, "mean_absolute_difference_in_changes_between_members_as_percent_of_their_mean_size": 28.6}}}, {"quantity": "the threshold at 0 K of dissociative attachment, with the electron on what remains, in eV", "methods_and_checks": ["A threshold is the least energy that an electron has to bring for the parts at rest, with no barrier or resonance calculated, and a negative one means that the step gives out energy. Single points in PySCF, in a triple-zeta basis with diffuse functions (quadruple zeta for CCSD(T)), on ωB97X-D3(BJ) structures, with a shared spin–orbit shift and, unless the value is vertical, zero-point energy. A member may never have been made. Each ion has the lowest form that any start reached. Other isomers weren't searched for, and may lie lower. Thresholds of attachment aren't checked against measurements."], "members": [{"member": "e⁻ + Nb(NtBu) → Nb⁻ + NtBu", "note": "One determinant may give only part of the spin–orbit lowering of the free Nb⁻, so thresholds that produce it may be too high.", "ωB97M-V": 4.34, "PBE0-D3(BJ)": 4.6, "r²SCAN-D4": 4.61, "B2GP-PLYP-D3(BJ)": 4.91, "CCSD(T)": 4.68}, {"member": "e⁻ + Nb(NtBu)Cl → NbCl⁻ + NtBu", "note": "ωB97M-V is 0.40 eV from CCSD(T) for this value, so the main value is unsure. CCSD(T) is unsure, since its triples move it by 0.60 eV for this value. Its own record has more doubts.", "ωB97M-V": 4.29, "PBE0-D3(BJ)": 4.16, "r²SCAN-D4": 4.14, "B2GP-PLYP-D3(BJ)": 4.86, "CCSD(T)": 4.69}, {"member": "e⁻ + Nb(NtBu)Cl2 → NbCl2⁻ + NtBu", "note": "The methods disagree on the spin of NbCl2⁻: the quintet is lower in PBE0-D3(BJ) and r²SCAN-D4, by up to 0.48 eV. The relaxed NbCl2⁻ is taken as the triplet in every method. The methods disagree on the spin of NbCl2⁻: the singlet is lower in r²SCAN-D4, by up to 0.03 eV. The relaxed NbCl2⁻ is taken as the triplet in every method. Its own record has more doubts.", "ωB97M-V": 3.79, "PBE0-D3(BJ)": 4.13, "r²SCAN-D4": 4.36, "B2GP-PLYP-D3(BJ)": 4.44}, {"member": "e⁻ + Nb(NtBu)Cl3 → NbCl3⁻ + NtBu", "ωB97M-V": 3.29, "PBE0-D3(BJ)": 3.38, "r²SCAN-D4": 3.56, "B2GP-PLYP-D3(BJ)": 4.08}], "agreement": {"margin": 0.05, "all methods": {"on_each_member's_sign": {"agree": 4, "disagree": 0}, "on_each_pair's_order": {"agree": 4, "disagree": 1, "too_close_to_tell": 1}}, "PBE0-D3(BJ) against ωB97M-V": {"on_each_member's_sign": {"agree": 4, "disagree": 0}, "on_each_pair's_order": {"agree": 4, "disagree": 0, "too_close_to_tell": 2}, "mean_difference": 0.14, "mean_absolute_difference_as_percent_of_the_mean_size": 5.2, "mean_absolute_difference_in_changes_between_members_as_percent_of_their_mean_size": 43.3}, "r²SCAN-D4 against ωB97M-V": {"on_each_member's_sign": {"agree": 4, "disagree": 0}, "on_each_pair's_order": {"agree": 4, "disagree": 1, "too_close_to_tell": 1}, "mean_difference": 0.24, "mean_absolute_difference_as_percent_of_the_mean_size": 8.0, "mean_absolute_difference_in_changes_between_members_as_percent_of_their_mean_size": 59.2}, "B2GP-PLYP-D3(BJ) against ωB97M-V": {"on_each_member's_sign": {"agree": 4, "disagree": 0}, "on_each_pair's_order": {"agree": 5, "disagree": 0, "too_close_to_tell": 1}, "mean_difference": 0.645, "mean_absolute_difference_as_percent_of_the_mean_size": 16.4, "mean_absolute_difference_in_changes_between_members_as_percent_of_their_mean_size": 20.3}, "CCSD(T) against ωB97M-V": {"on_each_member's_sign": {"agree": 2, "disagree": 0}, "on_each_pair's_order": {"agree": 0, "disagree": 0, "too_close_to_tell": 1}, "mean_difference": 0.37, "mean_absolute_difference_as_percent_of_the_mean_size": 8.6, "mean_absolute_difference_in_changes_between_members_as_percent_of_their_mean_size": null}}}]}